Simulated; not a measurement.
{"formula": "Pd3As", "space_group": "I-4", "property": "surface energy and work function", "of": {"face": "(1 0 0)", "termination": "Pd, with As at 0.12 Å beneath it as cut"}, "method": {"name": "r²SCAN on a slab", "program": "dft", "known_error": "In our r²SCAN tests, work functions were 0.2 eV too low on average and up to 0.7 (37 faces of 16 crystals), and five elements' mean surface energies within 21% of measurement; compounds' are untested."}, "notes": ["The surface stress is rough: in our test on one face of a metal, it went from 0.8 to 1.9 N/m with the mesh and the thickness.", "The cut breaks 37.0 Pd–Pd (2.72 to 3.21 Å) and 16.4 Pd–As (2.50 to 2.69 Å) bonds per nm², for the two new faces together.", "The slab is bare and stoichiometric. A learned potential (PET-OMat) chose its cut and starting positions, from which r²SCAN relaxed it. A reconstruction may have been missed, and no other thickness was tried."], "caution": "The crystal's structure or ground state is in some doubt; see the notes after the results.", "values": {"surface_energy_J_per_m2": 1.2, "work_function_eV": 4.76, "tensile_surface_stress_averaged_over_directions_N_per_m": 1.5, "outer_atoms_move_out_from_slab_middle_A": {"Pd": -0.26}}, "structure": {"cell": {"a": 10.06, "c": 4.842}, "sites": [["Pd", "8g", 0.0322, 0.1352, 0.2273], ["Pd", "8g", 0.076, 0.6119, 0.0103], ["Pd", "8g", 0.1723, 0.7208, 0.4947], ["As", "8g", 0.0446, 0.2181, 0.7297]], "relaxed_in": "r²SCAN", "starting_structure": "a calculated one from the Materials Project", "slab": {"atoms": 48, "thickness_A": 15.1, "surface_cell": {"a": 4.84, "b": 10.06, "gamma": 90.0}}}, "ground_state": {"method": "r²SCAN", "program": "dft", "energy_above_hull_meV_per_atom": 0, "magnetic_order": "none"}, "notes_on_the_results": {"notes": ["The remaining notes are on the crystal's structure and ground state.", "Learned potentials relaxed some other structures of this formula and put them higher, and DFT didn't calculate them, so one may still be lower."]}, "run_times": {"this_property": ["The learned potential PET-OMat, first guess at the structure, which DFT may not use (16 atoms): 10 s on 4 vCPUs (AMD EPYC).", "The learned potential PET-OMat, screening and relaxations of candidate slabs, 3 runs (at most 112 atoms): from 1.7 min (1 face) to 4.6 min (15 faces) on 16 vCPUs (AMD EPYC), summing to 9.3 min.", "r²SCAN relaxation in a fixed cell, 4 runs (cell with vacuum): from 92 s (32 atoms, 64 k-points, 5 steps) to 2.9 min (48 atoms, 25 k-points, 5 steps) on 16 vCPUs (AMD EPYC), summing to 9.1 min.", "r²SCAN single point, 7 runs: from 86 s (32 atoms, 144 k-points, cell with vacuum) to 3.1 min (48 atoms, 64 k-points, cell with vacuum) on 16 vCPUs (AMD EPYC), summing to 16 min.", "Together these used 9.2 vCPU-hours.", "These runs were for 4 cuts of its faces together."]}}